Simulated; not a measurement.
{"formula": "AgSO4", "space_group": "P-1", "property": "lattice thermal conductivity", "of": {"temperature_K": 600}, "method": {"name": "the phonons' Boltzmann equation with three-phonon, four-phonon and isotope scattering but none by spins, and wave-like tunnelling between branches, on forces from r²SCAN", "program": "The DFT code, phono3py 4.13 and FourPhonon 1.3, with our own scripts for the force constants", "known_error": "In our tests near 300 K, some in PBEsol, crystals that were too anharmonic for this method or had imaginary modes came out at 0.3 to 4 times the measured value."}, "notes": ["The crystal is taken as perfectly ordered, and any mixing of its elements on one kind of site, as in a solid solution, would usually lower the conductivity, and greatly if their masses differ widely.", "The forces are those of the antiferromagnetic state that was calculated, at 0 K. Heat that the spins carry is left out, and so is their scattering of phonons. That scattering would lower the lattice's part, above all where the spins are disordered. In our test at 300 K, MnF₂, MnO and MnTe, and NiO and Fe₂O₃ with a U, came out at 0.7 to 1.4 times their measured conductivities, but Cr₂O₃ at 3.4 times.", "An element's sites are numbered in the order in which the structure lists them.", "Wavevectors q are in the reciprocal axes of the conventional cell.", "The remaining notes are on the crystal's structure and ground state.", "r²SCAN can choose the wrong magnetic order, or give one to a crystal that really has none."], "caution": "Some of these results are doubtful; see the notes after them.", "structure": {"cell": {"a": 4.683, "b": 4.774, "c": 8.202, "alpha": 74.15, "beta": 84.31, "gamma": 68.44}, "sites": [["Ag", "1a", 0, 0, 0], ["Ag", "1f", 0.5, 0, 0.5], ["S", "2i", 0.0832, 0.6058, 0.7408], ["O", "2i", 0.0935, 0.2827, 0.7611], ["O", "2i", 0.2262, 0.6156, 0.8916], ["O", "2i", 0.2376, 0.1692, 0.2704], ["O", "2i", 0.2556, 0.6756, 0.5839]], "relaxed_in": "r²SCAN", "starting_structure": "a calculated one from the Materials Project"}, "values": {"conductivity_W_per_m_K": null}, "ground_state": {"method": "r²SCAN", "program": "dft", "energy_above_hull_meV_per_atom": 0, "magnetic_order": "antiferromagnetic"}, "notes_on_the_results": {"notes": ["The conductivity isn't settled, since the calculation gives its phonons a mean width of 9.9% of their frequencies, which is too wide for the method, whose limit is 8%. That width may be the method's error, since the crystal has stiff bonds, with phonons up to 1134 cm⁻¹, and where such bonds swing, as in a molecular ion, this method can overstate four-phonon scattering. Without four-phonon scattering, whose calculated rates are unsure once they are so high, the mean width would be 3.4%. The fitted force constants give no imaginary phonon.", "The solution itself came to 1.48 W/(m K), as a mean over directions. That and the figures below may be far off, and count as no values. In our tests, crystals that were too anharmonic mostly came out at 0.4 to 0.9 times their measured conductivities, but CuI at 4 times. The force constants were fitted to the forces in 70 randomly displaced supercells, with Born charges found by perturbation theory with PBEsol+U, on the crystal as relaxed in that, with a U of 5 eV on Ag.", "By direction, the solution came to 1.33 W/(m K) along a, 1.67 along b and 1.45 along c, and its principal values are 0.86, 1.27 and 2.30. The lowest lies 32° from the normal to b and c.", "The heat capacity is 2.64 MJ/(m³ K). In displacements as large as classical thermal motion's, the cubic forces are 20% of the harmonic ones. The strongest bonds set that figure, which says little of a loosely held atom. Over all the modes, most of which carry little heat, the phonons' widths are on average 9.9% of their frequencies, and would be 3.4% without four-phonon scattering. Four-phonon collisions make 47% of the scattering of those that carry the heat.", "Half of the heat is carried by phonons below 51 cm⁻¹, and nine tenths below 253, in a spectrum that reaches 1134 and whose widest gap runs from 642 to 967. Half is carried by free paths of over 4.4 nm, in modes that hold 1.3% of the heat capacity. Half is carried by phonons that are faster than 2.5 km/s, and half by those that live longer than 1.8 ps. These medians follow whichever modes still carry the heat, so more scattering can raise them. Those figures are of the mean over directions. In the worst one, half of the heat is carried by modes that hold 0.35% of the heat capacity, and the carriers' velocities have a median component that way of 1.4 km/s, and their lifetimes a median of 3.0 ps. In the best, those are 0.85%, 2.7 km/s and 1.6 ps.", "By frequency, in steps of 50 cm⁻¹ from zero, the shares of the heat are 49, 27, 5, 4, 5 and 6%, with 4% above 300. By branch, counted from the lowest at each wavevector, the first 6 carry 14, 24, 22, 7, 7 and 3%, and the other 30 together 22%.", "These are the 8 modes with the largest shares of the heat on this mesh of 847 wavevectors, each with its number of equivalent wavevectors, its frequency, speed and lifetime, and their joint share: branch 3 at q = (0, 1/11, 0), ×2, 33 cm⁻¹, 5.8 km/s, 7.6 ps, 2.9%; branch 2 at q = (0, 1/11, 1/7), ×2, 16 cm⁻¹, 3.4 km/s, 16 ps, 2.1%; branch 3 at q = (0, 0, 1/7), ×2, 26 cm⁻¹, 5.4 km/s, 6.1 ps, 1.8%; branch 3 at q = (1/11, 1/11, 0), ×2, 43 cm⁻¹, 5.7 km/s, 4.0 ps, 1.5%; branch 2 at q = (1/11, 0, 0), ×2, 15 cm⁻¹, 2.6 km/s, 17 ps, 1.4%; branch 3 at q = (1/11, 0, 0), ×2, 20 cm⁻¹, 3.3 km/s, 10 ps, 1.3%; branch 2 at q = (1/11, 0, 1/7), ×2, 18 cm⁻¹, 3.2 km/s, 13 ps, 1.3%; branch 2 at q = (0, 0, 1/7), ×2, 16 cm⁻¹, 2.9 km/s, 15 ps, 1.2%. The modes nearest Γ also stand for the longer waves that the mesh misses, so their shares, and those of the lowest frequencies, depend on the mesh. The four-phonon rates are sampled at random, so the lifetime and share of a mode that is scattered mostly that way can be far off.", "It would be 85% higher without four-phonon scattering, the same with one isotope of each element, and 1% lower by relaxation times, which treat every collision as resisting the flow. Tunnelling between modes gives 34% of it, or 0.50 W/(m K), which is left out of the shares of the heat above. Our own correction for the longest sound waves, which phono3py's mesh samples poorly, gives 8% of the conductivity. In grains of 100 nm, whose walls scatter every phonon, it is 1.37 W/(m K), or 93% as much. Of the heat in those grains, tunnelling aside, half is carried below 58 cm⁻¹ and nine tenths below 263, and the lowest three branches carry 56%. With the bulk crystal's tunnelling, the conductivity within such a grain is 1.23 W/(m K) along a, 1.53 along b and 1.36 along c. Tunnelling isn't calculated again for the mean values without four-phonon scattering, with one isotope of each element and in grains, but is held at 0.50 W/(m K).", "By the fitted force constants, the lowest optical mode at Γ is 69 cm⁻¹, with 84% of its kinetic energy on Ag (47% on Ag2 and 37% on Ag1) and 14% on O; and the lowest mode of the waves that double the cell, at q = (1/2, 1/2, 1/2), is 29 cm⁻¹, with 63% of its kinetic energy on Ag (37% on Ag2 and 26% on Ag1) and 33% on O (18% on O1). Under 40 cm⁻¹ the fit can be off by tens of cm⁻¹, and can hide a weak instability.", "At 600 K its phonons are strongly damped. Heat then also shifts their frequencies, which is left out, and can change the value by a third or more. The widths and the four-phonon share may be too high, and the conductivity too low, since the crystal has stiff bonds, with phonons up to 1134 cm⁻¹, and where such bonds swing, as in a molecular ion, this method can overstate four-phonon scattering.", "Its harmonic spectrum, by frozen waves, leaves it unsettled whether any mode is imaginary.", "The remaining notes are on the crystal's structure and ground state.", "Without a U, the gap in r²SCAN of a compound with moments on an open d shell can be several times too narrow."]}, "run_times": {"this_property": ["Drawing of randomly displaced supercells: 3 s on 4 vCPUs (Intel Xeon).", "r²SCAN single point, 74 runs (spin-polarised): from 17 s (72 atoms, 6 k-points) to 2.2 min (120 atoms, 12 k-points) on 16 vCPUs (AMD EPYC), summing to 56 min.", "PBEsol+U single point, 3 runs (24 atoms, spin-polarised): from 11 s (36 k-points) to 35 s (128 k-points) on 16 vCPUs (AMD EPYC), summing to 57 s.", "PBEsol+U single point, 2 runs (24 atoms, 16 k-points, spin-polarised, light settings): 12 to 13 s each on 4 vCPUs (AMD EPYC).", "PBEsol+U search for the lowest filling of the orbitals, 2 runs (24 atoms, 12 k-points, spin-polarised, light settings): 9 to 15 s each on 4 vCPUs (AMD EPYC).", "PBEsol+U relaxation (24 atoms, 60 k-points, spin-polarised, 8 steps): 40 s on 16 vCPUs (AMD EPYC).", "PBEsol+U single point with band energies, 2 runs (24 atoms, 128 k-points, spin-polarised): 27 s (bands at 45 k-points) and 64 s (bands at 214 k-points) on 16 vCPUs (AMD EPYC).", "PBEsol+U DFPT permittivity and Born charges with their ground state (24 atoms, 128 k-points, spin-polarised): 27 min on 32 vCPUs (AMD EPYC).", "phono3py and FourPhonon, phonon Boltzmann transport with three-phonon scattering and randomly sampled four-phonon processes, after a fit of force constants to given forces (12 atoms, 847 three-phonon q-points): 10 min on 16 vCPUs (AMD EPYC).", "Together these used 33 vCPU-hours."]}}